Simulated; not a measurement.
{"material": "amorphous Al₈₀Zr₂₀ oxide", "family": "amorphous high-κ oxides", "design": {"base": "Al", "second": "Zr", "second_percent": 20, "third": null, "third_percent": 0, "fourth": null, "fourth_percent": 0, "nitrogen": 0}, "nominal_atomic_percent": {"Al": 30.77, "O": 61.54, "Zr": 7.69}, "method": "One cell of this glass, which learned potentials quenched from the melt and DFT then relaxed. One cell's values scatter about the glass's. Springs kept the hot anions from pairing. So fast a quench leaves more disorder than a real glass has, and the composition may really crystallise or unmix. VASP then calculated the cells in r²SCAN+rVV10 at one k-point, without spin. A cell counts as relaxed if no force is over 0.15 eV/Å. A learned potential proposes how the ions follow a strain or a field, and directions in which it slides are pinned. That can leave one cell's modulus a fifth too high. The moduli are Voigt's averages, an upper bound. Neighbours are counted within 1.32 times the cation's usual distance to its three nearest anions, and their means are over the cations. The mean bond length averages each kind of bond's median. The formation energy is from the elements' crystals and molecules, whose runs had their own cutoff and k-meshes, with no correction. The electrons' responses are plain r²SCAN's. The spectrum is of independent electrons on a finer mesh, with the empty bands raised by HSE06's shift. Tauc's line is fitted where α is 30,000 to 200,000 per cm, and no gap is given where it ends well below the cells' lowest transitions. The index is at 633 nm, from ε∞ in a finite field, with that spectrum's dispersion.", "check_against_measurements": {"summary": "Against measurements on dense films and bulk glasses of oxides and oxynitrides, this method's mean error, and its root-mean-square error in a change, were: density 1% low and 5% (45 cases); Young's modulus 18% low and 21% (29 cases); index 1% high and 3% (34 cases); dielectric constant κ 3% low and 37% (76 cases); Tauc gap 13% low and 23% (31 cases, and 1 with no value). Over amorphous materials of all sorts, they were 1% high and 2% for 50 bond lengths, and 1% high and 13% for 53 coordination numbers. No formation energy or thermal conductivity was compared.", "properties": {"density": {"bar": "met", "least_change_taken_as_resolved": "12%"}, "Young's modulus": {"bar": "missed, with an error in a change of 21% (23% among films), against a bar of 11% and 64% for predicting no change", "least_change_taken_as_resolved": "26%"}, "refractive index": {"bar": "missed, with an error in a change of 4.1% among films, against a bar of 3.5% and 19% for predicting no change", "least_change_taken_as_resolved": "7%"}, "dielectric constant κ": {"bar": "missed, with an error in a change of 37% (45% among films), against a bar of 15% and 90% for predicting no change", "least_change_taken_as_resolved": "57%"}, "Tauc gap": {"bar": "missed, with an error in a change of 23%, against a bar of 9% and 39% for predicting no change", "least_change_taken_as_resolved": "26%"}, "mean bond length": {"bar": "missed, with an error in a change of 2.7% among films, against a bar of 2% and 22% for predicting no change", "least_change_taken_as_resolved": "4%"}, "mean coordination number": {"bar": "missed, with an error in a change of 13% (15% among films), against a bar of 10% and 69% for predicting no change", "least_change_taken_as_resolved": "17%"}}}, "atoms_in_the_cell": {"Al": 30, "O": 61, "Zr": 8}, "density_g_per_cm3": 3.969, "youngs_modulus_gpa": 180.989, "mean_coordination": 5.342, "mean_bond_length_angstrom": 1.915, "formation_energy_ev_per_atom": -3.336, "static_dielectric_constant": 13.73, "refractive_index": 1.835, "tauc_gap_ev": 5.453, "bulk_modulus_gpa": 149.417, "shear_modulus_gpa": 69.712, "electronic_dielectric_constant": 3.297, "hse06_gap_between_levels_at_gamma_ev": 5.249, "failures": [], "structure_from_the_learned_potential": {"cubic_cell_side_angstrom": 10.191, "positions_angstrom": {"Al": [[1.991, 0.035, 5.056], [1.449, 5.35, 4.567], [4.029, 6.715, 9.207], [0.908, 1.514, 7.035], [1.129, 7.719, 2.946], [7.648, 0.35, 3.826], [0.493, 4.296, 7.43], [3.38, 10.18, 0.462], [5.108, 6.737, 6.776], [0.065, 2.218, 4.363], [1.728, 7.361, 7.014], [5.342, 8.104, 1.126], [0.817, 10.176, 2.098], [5.55, 3.77, 1.463], [5.085, 9.711, 8.571], [3.214, 2.083, 8.063], [4.773, 4.098, 4.415], [9.302, 9.24, 6.179], [9.699, 2.748, 1.015], [9.099, 5.397, 3.012], [8.702, 6.542, 6.967], [7.573, 8.402, 9.028], [4.656, 0.984, 2.812], [8.494, 8.19, 1.462], [6.745, 0.652, 1.073], [2.632, 3.978, 10.125], [0.483, 9.368, 9.387], [6.644, 8.905, 6.369], [1.071, 6.552, 10.032], [3.672, 8.351, 4.648]], "O": [[3.75, 0.659, 9.034], [7.28, 7.038, 6.056], [0.279, 0.267, 5.768], [9.296, 3.131, 9.402], [1.649, 2.969, 8.077], [8.295, 1.544, 0.669], [1.576, 9.893, 0.488], [4.767, 6.443, 0.657], [5.236, 8.053, 5.45], [0.471, 3.907, 3.826], [0.253, 6.367, 3.691], [0.153, 0.631, 8.389], [7.285, 2.624, 7.655], [3.091, 1.194, 1.826], [5.963, 8.192, 7.994], [10.112, 2.789, 6.23], [6.961, 7.978, 0.483], [8.101, 9.483, 7.506], [3.971, 3.151, 9.361], [8.522, 1.847, 4.362], [1.631, 9.391, 3.45], [1.737, 1.714, 4.358], [9.007, 9.173, 9.918], [3.486, 7.075, 7.512], [1.291, 3.364, 0.888], [5.796, 2.045, 1.718], [7.632, 9.796, 2.242], [5.989, 0.721, 4.053], [3.693, 4.063, 1.459], [5.096, 5.548, 5.398], [6.553, 4.156, 0.024], [4.144, 2.501, 3.792], [5.021, 7.564, 2.898], [9.6, 6.644, 0.664], [2.616, 1.034, 6.645], [4.176, 8.566, 9.836], [6.083, 3.111, 5.247], [8.934, 4.264, 1.631], [5.558, 0.136, 6.894], [1.395, 5.528, 6.343], [5.573, 4.858, 2.944], [7.921, 9.317, 5.049], [10.013, 7.67, 6.53], [7.983, 4.927, 4.364], [7.962, 6.859, 2.72], [8.921, 4.814, 6.96], [4.388, 2.85, 6.984], [0.291, 5.32, 8.91], [1.236, 7.893, 8.78], [8.129, 6.748, 8.609], [2.334, 8.618, 5.874], [3.752, 10.136, 4.374], [0.208, 1.637, 2.368], [1.932, 6.965, 1.481], [5.011, 9.878, 1.507], [10.001, 8.72, 2.183], [5.33, 5.639, 8.195], [2.668, 7.047, 3.915], [2.956, 4.612, 3.872], [6.545, 0.234, 9.486], [2.633, 5.65, 9.633]], "Zr": [[2.261, 2.862, 2.746], [8.648, 5.137, 9.859], [8.37, 1.287, 8.878], [5.653, 3.734, 8.401], [3.629, 6.052, 2.298], [7.975, 3.403, 5.701], [4.757, 1.391, 5.583], [6.526, 6.568, 4.113]]}}, "structure_relaxed_by_dft": {"cubic_cell_side_angstrom": 10.171, "positions_angstrom": {"Al": [[2.006, 0.022, 5.047], [1.454, 5.362, 4.559], [4.028, 6.695, 9.197], [0.915, 1.502, 7.032], [1.106, 7.703, 2.941], [7.645, 0.346, 3.812], [0.492, 4.281, 7.425], [3.374, 10.153, 0.463], [5.082, 6.731, 6.763], [0.08, 2.208, 4.36], [1.735, 7.349, 6.989], [5.324, 8.089, 1.138], [0.85, 10.165, 2.099], [5.531, 3.771, 1.446], [5.077, 9.692, 8.553], [3.224, 2.077, 8.053], [4.761, 4.099, 4.4], [9.29, 9.214, 6.162], [9.668, 2.74, 1.022], [9.062, 5.393, 3.01], [8.692, 6.52, 6.95], [7.557, 8.383, 9.01], [4.644, 0.982, 2.811], [8.483, 8.187, 1.451], [6.728, 0.655, 1.073], [2.605, 3.945, 10.07], [0.477, 9.344, 9.365], [6.63, 8.887, 6.356], [1.066, 6.541, 10.008], [3.684, 8.321, 4.557]], "O": [[3.748, 0.656, 9.018], [7.267, 7.024, 6.052], [0.289, 0.259, 5.756], [9.268, 3.127, 9.38], [1.662, 2.972, 8.107], [8.282, 1.537, 0.676], [1.572, 9.867, 0.481], [4.772, 6.422, 0.669], [5.228, 8.041, 5.432], [0.468, 3.9, 3.83], [0.231, 6.355, 3.684], [0.155, 0.626, 8.377], [7.275, 2.59, 7.616], [3.07, 1.178, 1.828], [5.95, 8.177, 7.981], [10.117, 2.782, 6.235], [6.94, 7.966, 0.483], [8.094, 9.45, 7.492], [3.992, 3.146, 9.346], [8.52, 1.829, 4.367], [1.681, 9.349, 3.43], [1.747, 1.695, 4.349], [8.987, 9.149, 9.909], [3.474, 7.06, 7.51], [1.274, 3.357, 0.887], [5.78, 2.049, 1.709], [7.606, 9.77, 2.235], [5.997, 0.746, 4.041], [3.675, 4.042, 1.444], [5.068, 5.548, 5.381], [6.542, 4.151, 0.013], [4.141, 2.503, 3.778], [4.931, 7.588, 2.92], [9.582, 6.641, 0.673], [2.615, 1.032, 6.641], [4.164, 8.544, 9.823], [6.071, 3.13, 5.247], [8.904, 4.258, 1.636], [5.558, 0.138, 6.879], [1.393, 5.515, 6.34], [5.55, 4.861, 2.927], [7.91, 9.294, 5.035], [10.002, 7.647, 6.51], [7.952, 4.935, 4.361], [7.927, 6.862, 2.711], [8.896, 4.792, 6.955], [4.372, 2.857, 6.961], [0.288, 5.307, 8.903], [1.229, 7.879, 8.75], [8.124, 6.736, 8.592], [2.359, 8.588, 5.836], [3.77, 10.126, 4.353], [0.21, 1.634, 2.373], [1.916, 6.97, 1.471], [5.001, 9.863, 1.503], [9.974, 8.732, 2.208], [5.327, 5.64, 8.184], [2.629, 6.982, 3.92], [2.946, 4.587, 3.868], [6.531, 0.241, 9.468], [2.632, 5.634, 9.63]], "Zr": [[2.248, 2.863, 2.738], [8.623, 5.131, 9.849], [8.354, 1.292, 8.858], [5.657, 3.733, 8.362], [3.589, 6.025, 2.277], [7.972, 3.391, 5.676], [4.754, 1.394, 5.57], [6.505, 6.572, 4.117]]}}, "run_times": ["melt and quench on the learned potential PET-MAD-S 1.6, 3 runs (99 atoms): 5,628 to 5,799 s each on 4 vCPUs (Intel Xeon).", "r²SCAN+rVV10 relaxation in VASP, 6 runs (96 to 99 atoms): 187 to 523 s each on 16 vCPUs (AMD EPYC).", "r²SCAN response to a field in VASP, 4 runs (96 to 99 atoms): 640 to 1,398 s each on 16 vCPUs (AMD EPYC, Intel Xeon).", "r²SCAN+rVV10 force constants in VASP, 4 runs (96 to 99 atoms): 363 to 1,020 s each on 16 vCPUs (AMD EPYC, Intel Xeon).", "r²SCAN+rVV10 elastic constants in VASP, 6 runs (96 to 99 atoms): 525 to 881 s each on 16 vCPUs (AMD EPYC, Intel Xeon).", "HSE06 levels in VASP, 4 runs (96 to 99 atoms): 138 to 170 s each on 16 vCPUs (AMD EPYC).", "r²SCAN optical spectrum in VASP, 4 runs (96 to 99 atoms): 312 to 599 s each on 16 vCPUs (AMD EPYC).", "melt and quench on the learned potential PET-MAD-S 1.6 (with VASP's single points, to correct its pressure), 3 runs (96 atoms): 6,686 to 6,760 s each on 4 vCPUs (AMD EPYC)."]}